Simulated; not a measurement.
{"formula": "Rb2KNaH4", "space_group": "Cmcm", "property": "effective masses", "method": {"name": "r²SCAN without spin–orbit coupling or phonons, as the bare bands' conductivity masses, averaged over each edge's carriers at 300 K", "program": "The DFT code and BoltzTraP2 26.3.1", "known_error": "In our tests against HSE06 with spin–orbit coupling, r²SCAN's mean masses were 8% off for the electrons of 12 semiconductors and 13% off for the holes of nine, which were mostly too light."}, "notes": ["A carrier's mass is the harmonic mean over directions.", "The distance to the next band is the least at one k-point, among the states within 0.1 eV of the edge.", "Coordinates of k are in the reciprocal axes of the conventional cell.", "The remaining notes are on the crystal's structure and ground state.", "The gap in r²SCAN is typically 20 to 30% too narrow, by our tests."], "structure": {"cell": {"a": 4.025, "b": 13.487, "c": 14.324}, "sites": [["Rb", "8f", 0, 0.3667, 0.0404], ["K", "4c", 0, 0.1206, 0.25], ["Na", "4c", 0, 0.8474, 0.25], ["H", "4a", 0, 0, 0], ["H", "4c", 0, 0.4376, 0.25], ["H", "8f", 0, 0.2656, 0.6368]], "relaxed_in": "r²SCAN", "starting_structure": "a calculated one from the Alexandria database"}, "values": {"electron_mass_mₑ": 0.82, "electron_masses_by_direction_mₑ": {"along a": 0.54, "along c": 0.69, "along b": 3.1}, "electron_density_of_states_mass_mₑ": 1.7, "effective_density_of_conduction_states_at_300_K_per_cm3": 5.4e+19, "conduction_bottom_at": "near k = (0.45, 1, 0)", "distance_to_the_next_conduction_band_eV": 0.45, "hole_mass_mₑ": 2.2, "hole_masses_by_direction_mₑ": {"along b": 1.8, "along a": 2.3, "along c": 2.6}, "hole_density_of_states_mass_mₑ": 2.6, "effective_density_of_valence_states_at_300_K_per_cm3": 1.1e+20, "valence_top_at": "Γ", "distance_to_the_next_valence_band_eV": 0.0}, "ground_state": {"method": "r²SCAN", "program": "dft", "energy_above_hull_meV_per_atom": 65, "magnetic_order": "none"}, "run_times": {"this_property": ["r²SCAN single point with band energies, 6 runs (16 atoms, 24 k-points): from 5 s (bands at 40 k-points) to 25 s (bands at 320 k-points) on 16 vCPUs (Intel Xeon), summing to 1.7 min.", "r²SCAN single point with band energies (16 atoms, 24 k-points, bands at 1 k-point): 9 s on 4 vCPUs (Intel Xeon).", "BoltzTraP2, band interpolation and Boltzmann transport (16 atoms, 6 bands, 706 irreducible k-points): 28 s on 4 vCPUs (AMD EPYC).", "Together these used 30 vCPU-minutes."]}}